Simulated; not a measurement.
{"formula": "SrY2Sn2", "space_group": "P4/mbm", "property": "Mössbauer parameters", "of": {"nucleus": "119Sn"}, "method": {"name": "r²SCAN", "program": "dft", "known_error": "These runs use the DFT code's usual PAW data, as the ground state did."}, "notes": ["The parameters are for atoms at rest. Velocities are for the γ ray of 23.87 keV. The splitting has the sign of eQVzz, for the excited level's tabulated quadrupole moment Q of −132 mb (Stone, IAEA, INDC(NDS)-0833, 2021).", "The hyperfine field rests on the calculated magnetic order, leaves out its orbital and dipolar parts, and isn't given as a value. At Sb in Pd₂MnSb it was 15% too large (Phys. Rev. C 13, OSTI 7362589).", "The isomer shift is against CaSnO₃ or SnO₂, from the density at the nucleus by a straight line that is fitted to the measured shifts of 27 sites. How well it ranks similar crystals hasn't been tested.", "Spin–orbit coupling is left out, which can move the gradients at and beside Sn. In our tests it moved some heavy elements' by next to nothing, and Bi's in Bi₂Se₃ by over half.", "The gradients are those of the magnetic state, whose order, uneven filling of the orbitals or slight distortion can give a site a gradient or an asymmetry that the structure's symmetry forbids."], "caution": "The crystal's structure or ground state is in some doubt; see the notes after the results.", "values": {"sites": {"Sn": {"isomer_shift_mm_per_s": 1.84, "quadrupole_splitting_mm_per_s": -1.51, "Vzz_1e21_V_per_m2": 18.0, "asymmetry": 0.21, "Vzz_axis": "at right angles to c (towards a neighbouring Sn)", "contact_hyperfine_field_T": null}}}, "structure": {"cell": {"a": 8.294, "c": 4.46}, "sites": [["Y", "4g", 0.1738, 0.6738, 0], ["Sr", "2b", 0, 0, 0.5], ["Sn", "4h", 0.3771, 0.8771, 0.5]], "relaxed_in": "r²SCAN", "starting_structure": "a guess, made by putting other elements into a structure that a learned potential had relaxed, and scaling its cell"}, "ground_state": {"method": "r²SCAN", "program": "dft", "energy_above_hull_meV_per_atom": 202, "magnetic_order": "antiferromagnetic"}, "notes_on_the_results": {"notes": ["At Sn the calculation gives a contact hyperfine field of size 1.7 T.", "By Löwdin's projections in the DFT code, Sn's valence shell holds 1.33 s and 3.19 p electrons, of which the p orbital along the axis of Vzz holds 0.88 electrons, and the two across it 1.15 each on average. These counts move charge from anions to cations, so they compare only between sites with like neighbours, and to about 0.03 electron. In our tests such counts followed large changes of a gradient, but not always those of about 10%. In a few test crystals an s electron was worth about +3.6 mm/s of shift, and a p electron −0.4.", "The remaining notes are on the crystal's structure and ground state.", "Only some starts reach its moments, and DFT often gives such a metal moments that the real one lacks, so this one's may not be real.", "In its magnetic order, a distortion strains the crystal by up to 0.3%, which is averaged out in the structure that is given."]}, "run_times": {"this_property": ["r²SCAN single point with electric field gradients (10 atoms, 1,274 k-points, spin-polarised): 3.9 min on 16 vCPUs (Intel Xeon).", "r²SCAN single point with electric field gradients on a coarser k-mesh as a check (10 atoms, 648 k-points, spin-polarised): 4.9 min on 16 vCPUs (Intel Xeon).", "r²SCAN single point, 2 runs (10 atoms, 300 k-points, spin-polarised): 1.7 to 2.6 min each on 16 vCPUs (AMD EPYC).", "Together these used 3.5 vCPU-hours."]}}